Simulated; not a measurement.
{"title": "The residual resistivity of Al3Ti (D022) with Al on sites of Ti, 6.2 for each 100 of all its sites, which is 25% of its Ti sites", "composition, at.%": {"Ti": 18.8, "Al": 81.2}, "the perfect crystal": "Al3Ti (D022), I4/mmm (139)", "series": ["The residual resistivity of Al3Ti (D022) with Al on sites of Ti", "The residual resistivity of Al3Ti (D022) with defects, about 6 for each 100 of all the crystal's sites", "The residual resistivity of aluminides with Al on sites of the other element, about 6 for each 100 of all the crystal's sites"], "method": "The Kubo–Greenwood formula, summed by our own script on the levels and velocities of plane-wave PAW DFT in VASP 6.6.1, in r²SCAN, PBEsol and LDA, all on structures that PBEsol relaxed at 400 eV on 2×2×2 k-points. Each method has one self-consistent run on each cell, on 8 other inequivalent k-points, at 400 eV, with a Gaussian smearing of 0.1 eV and the PBE PAW datasets Al and Ti_pv. The runs have no spin, and no moments were tried. A periodic cell conducts perfectly by itself, so each one's conductivity, as a mean over directions, was summed with an added scattering rate η of 0.1 to 0.5 eV (a Lorentzian's half width), and fitted to 1/(ρ + aη) + cη. The result is the cells' mean ρ, and the extrapolation is our own. The atoms are at rest, so it leaves out phonons, as well as grain boundaries, surfaces, spin–orbit coupling and localisation beyond the cell.", "structures found by": "Three supercells of different shapes each had 48 Ti and 144 Al sites. In each, 12 random Ti atoms were replaced by Al. Each cell was shaken and relaxed on the learned potential PET-MAD, and PBEsol then relaxed its atoms and its cell. The disorder is frozen in, and wasn't annealed. We didn't calculate whether the crystal would hold so much, or would hold it in this form, so a real film may instead have other defects, clusters or a second phase.", "our tests": "We compared about 680 of our results with about 3 defects for each 100 sites, in PBEsol, with the dilute limit by another method and program, which they needn't match exactly. In hosts with ample carriers, about 530 defects with no spin gave a median of 0.99 times that limit, with four fifths between 0.78 and 1.22 times, and all between 0.3 and 2.5. Another 70 weak scatterers, whose limit is under 5 µΩ·cm, gave 0.8 to 2.3 times, and 34 that were run with spin 0.2 to 1.9. In semimetals and other hosts with few carriers, 46 gave 0.1 to 3.3 times. That leaves out the cases that we call unresolved and ten whose guests lay in another place, and no larger amount was compared. The functionals share these errors, so their spread is no bound on them.", "lab check": "This method narrowly passed its lab check on crystals. r²SCAN (or PBEsol, for three with moments) was off by a factor of 1.32 on average, where our limit for passing is 1.35, against the measured residual resistivities of 21 crystals with 2 to 26% of vacancies or solutes. It gave 0.6 to 1.3 times the measured value, but 3.5 times for one nitride whose perfect crystal is unstable. It put in the right order all ten pairs that differ only in amount, and whose measured values differ by over 20%. None had interstitials or exchanged atoms, and none was of NiAl, TiN, Ru, Mo, Rh or Ir.", "results": {"r²SCAN": {"the residual resistivity, in µΩ·cm": 110, "the same from each cell alone, µΩ·cm": [124, 105, 102], "the same from η of 0.2 to 0.6 eV, µΩ·cm": 116, "the same for the perfect crystal, which should give zero, µΩ·cm": 2.1, "states at the Fermi level, per eV and atom": 0.4, "the perfect crystal's states there": 0.4}, "PBEsol": {"the residual resistivity, in µΩ·cm": 113, "the same from each cell alone, µΩ·cm": [128, 106, 106], "the same from η of 0.2 to 0.6 eV, µΩ·cm": 119, "the same for the perfect crystal, which should give zero, µΩ·cm": 2.6, "states at the Fermi level, per eV and atom": 0.43, "the perfect crystal's states there": 0.42}, "LDA": {"the residual resistivity, in µΩ·cm": 116, "the same from each cell alone, µΩ·cm": [131, 108, 109], "the same from η of 0.2 to 0.6 eV, µΩ·cm": 121, "the same for the perfect crystal, which should give zero, µΩ·cm": 2.7, "states at the Fermi level, per eV and atom": 0.43, "the perfect crystal's states there": 0.43}}, "the methods' range, as % of their mean": 5, "the resistivity over the number of defects for each 100 of all the sites, µΩ·cm": {"r²SCAN": 18, "PBEsol": 18, "LDA": 19}, "each element's rough share of the states at the Fermi level within the atoms' spheres, in r²SCAN, %": {"Ti": 78, "Al": 22}, "the relaxed cells, in PBEsol": {"density, g/cm³": 3.25, "the perfect crystal's density, g/cm³": 3.43, "swelling over the perfect crystal with as many sites, % by volume (unsure by 0.5 points or more)": 1.3, "the largest principal strain of any cell against the perfect crystal, at equal volumes, % (unsure by up to 2 points)": 2.7, "rms move of the atoms from their sites, Å": 0.07, "shortest and typical distance from an atom of the first element to the nearest of the second, Å": {"Ti–Ti": [3.71, 3.83], "Ti–Al": [2.67, 2.71], "Al–Al": [2.67, 2.72]}}, "the first cell": {"vectors, Å": [[-7.796, 7.761, -8.365], [3.918, 11.636, 8.342], [11.663, 3.895, -8.324]], "atoms, Å": [["Al", 3.81, 11.68, -12.53], ["Al", 11.63, 5.85, -6.26], ["Al", -5.89, 7.8, -6.3], ["Al", -1.93, 9.68, -8.31], ["Al", -1.88, 11.63, -10.4], ["Al", 0.03, 9.7, -10.4], ["Al", -3.94, 7.76, -4.21], ["Al", -3.99, 9.71, -6.28], ["Al", -1.98, 7.74, -6.26], ["Al", 9.69, 9.67, -8.35], ["Al", -1.99, 7.7, -2.12], ["Al", -0.08, 5.77, -2.12], ["Al", 0.0, 7.73, -4.16], ["Al", 0.06, 9.69, -6.19], ["Al", 1.98, 7.8, -6.2], ["Al", 1.96, 9.69, -8.31], ["Al", 1.92, 11.65, -10.4], ["Al", 3.81, 9.7, -10.42], ["Al", 11.62, 7.76, -4.13], ["Al", 11.61, 9.68, -6.26], ["Al", 1.86, 3.87, 2.08], ["Al", 1.96, 5.75, -4.14], ["Al", 1.9, 5.78, -0.03], ["Al", 1.95, 7.74, -2.06], ["Al", 3.98, 5.76, -2.04], ["Al", 3.93, 7.75, -4.1], ["Al", 3.94, 9.69, -6.2], ["Al", 5.85, 7.78, -6.22], ["Al", 5.75, 9.7, -12.54], ["Al", 5.82, 9.69, -8.36], ["Al", 5.78, 11.65, -10.43], ["Al", 7.77, 9.69, -10.45], ["Al", -3.98, 11.66, -4.21], ["Al", 3.8, 5.75, 2.08], ["Al", -1.96, 11.62, -6.25], ["Al", -1.93, 13.53, -8.3], ["Al", 5.92, 7.75, -2.01], ["Al", -0.01, 13.55, -10.36], ["Al", 7.79, 7.77, -4.14], ["Al", 7.78, 9.68, -6.24], ["Al", 9.7, 7.77, -6.25], ["Al", 1.96, 13.55, -8.28], ["Al", 9.64, 7.75, -2.01], ["Al", 3.84, 13.54, -10.41], ["Al", -1.99, 9.69, -4.18], ["Al", 9.68, 13.52, -8.38], ["Al", -1.96, 11.62, -2.11], ["Al", 0.05, 9.64, -2.06], ["Al", 0.08, 11.58, -4.07], ["Al", 0.06, 13.53, -6.21], ["Al", 1.99, 11.56, -6.21], ["Al", 11.62, 11.65, -4.14], ["Al", -0.07, 9.65, 2.06], ["Al", 1.86, 7.69, 2.06], ["Al", 1.94, 9.69, 0.05], ["Al", 2.03, 11.61, -2.02], ["Al", 3.96, 9.73, -2.02], ["Al", 3.96, 11.62, -4.13], ["Al", 3.96, 13.54, -6.26], ["Al", 5.86, 11.61, -6.25], ["Al", 5.84, 13.55, -8.35], ["Al", 5.85, 15.52, -10.44], ["Al", 7.7, 13.55, -10.45], ["Al", 5.92, 17.49, -8.38], ["Al", 13.63, 11.65, -2.11], ["Al", -3.93, 13.59, -2.16], ["Al", 3.91, 7.71, 0.02], ["Al", 3.86, 7.7, 4.09], ["Al", 3.85, 9.7, 2.07], ["Al", -1.94, 15.51, -6.25], ["Al", 5.87, 9.72, 0.08], ["Al", 5.87, 11.66, -2.05], ["Al", 7.76, 9.72, -2.01], ["Al", 7.77, 11.63, -4.16], ["Al", 7.79, 13.53, -6.28], ["Al", 9.7, 11.6, -6.26], ["Al", 0.07, 15.61, -4.16], ["Al", 0.06, 17.5, -6.23], ["Al", 1.96, 15.56, -6.25], ["Al", 9.65, 9.72, 0.03], ["Al", 9.64, 11.67, -2.06], ["Al", 11.64, 9.72, -2.06], ["Al", -1.88, 13.56, -4.17], ["Al", -1.96, 13.61, -0.1], ["Al", -1.94, 15.56, -2.15], ["Al", 0.07, 13.62, -2.09], ["Al", -0.03, 11.63, -0.02], ["Al", 11.62, 15.55, -4.22], ["Al", -0.02, 13.64, 2.01], ["Al", 1.93, 11.69, 2.05], ["Al", 2.0, 13.58, -4.14], ["Al", 1.98, 13.63, -0.05], ["Al", 2.04, 15.6, -2.09], ["Al", 4.0, 13.61, -2.06], ["Al", 3.9, 15.57, -8.34], ["Al", 3.96, 15.54, -4.22], ["Al", 3.94, 17.47, -6.29], ["Al", 5.94, 15.52, -6.3], ["Al", 1.94, 9.72, 4.12], ["Al", 13.61, 13.63, -0.06], ["Al", 13.57, 15.59, -2.11], ["Al", 3.87, 9.74, 6.2], ["Al", 3.84, 11.72, 4.11], ["Al", 3.82, 13.62, 2.06], ["Al", 5.86, 11.69, 2.11], ["Al", 5.87, 13.62, 0.03], ["Al", 5.86, 15.55, -2.09], ["Al", 7.77, 13.63, -2.07], ["Al", 7.79, 15.54, -4.18], ["Al", 7.81, 17.48, -6.33], ["Al", 9.66, 15.53, -6.29], ["Al", 5.82, 9.76, 4.16], ["Al", -1.93, 17.5, -0.04], ["Al", 5.89, 11.68, 6.25], ["Al", 0.12, 17.51, -2.12], ["Al", 0.12, 19.4, -4.15], ["Al", 7.9, 13.62, 2.12], ["Al", 9.75, 11.67, 2.09], ["Al", 9.72, 13.64, 0.0], ["Al", 9.71, 15.56, -2.09], ["Al", 11.61, 13.64, -2.1], ["Al", 11.67, 11.63, -0.02], ["Al", 3.96, 19.42, -4.21], ["Al", 11.73, 13.65, 2.07], ["Al", 5.92, 19.43, -6.32], ["Al", 11.65, 19.41, -4.19], ["Al", -3.9, 5.82, -6.32], ["Al", 1.93, 15.54, 2.04], ["Al", 1.99, 17.48, -0.02], ["Al", 2.05, 19.4, -2.09], ["Al", 3.96, 17.49, -2.08], ["Al", 9.68, 5.85, -8.35], ["Al", -2.01, 3.86, -2.13], ["Al", -0.09, 1.96, -2.13], ["Al", -0.11, 3.86, -4.22], ["Al", -0.07, 5.82, -6.24], ["Al", 5.87, 15.54, 2.09], ["Al", 1.95, 5.86, -8.3], ["Al", 1.94, 7.77, -10.43], ["Al", 7.77, 17.47, -2.09], ["Al", 7.75, 19.38, -4.19], ["Al", 7.73, 21.39, -6.33], ["Al", 9.7, 19.4, -6.33], ["Al", 5.89, 13.62, 4.18], ["Al", 1.92, 1.95, -0.02], ["Al", 1.96, 3.86, -2.08], ["Al", -3.77, 9.7, -10.43], ["Al", 4.03, 3.87, -4.13], ["Al", 3.97, 5.84, -6.21], ["Al", 5.87, 3.92, -6.24], ["Al", 5.82, 5.83, -8.34], ["Al", 5.79, 7.71, -10.43], ["Al", 11.64, 17.47, -2.11], ["Al", 0.02, 11.67, -12.51], ["Al", 7.77, 5.85, -6.25], ["Al", 9.72, 3.93, -6.27], ["Ti", 3.92, 11.64, 8.25], ["Ti", -1.85, 9.69, -12.53], ["Ti", -3.92, 7.79, -8.37], ["Ti", -2.0, 5.79, -4.21], ["Ti", 0.03, 7.78, -8.26], ["Ti", 1.92, 9.71, -12.57], ["Ti", -0.02, 3.85, -0.08], ["Ti", 3.89, 7.76, -8.32], ["Ti", -3.9, 11.6, -8.35], ["Ti", 5.88, 5.85, -4.1], ["Ti", 7.74, 7.78, -8.36], ["Ti", 1.92, 13.62, -12.47], ["Ti", 0.02, 11.61, -8.23], ["Ti", -0.05, 7.71, -0.04], ["Ti", 2.02, 9.68, -4.06], ["Ti", 3.89, 11.59, -8.33], ["Ti", 5.74, 13.6, -12.5], ["Ti", 13.51, 9.7, -4.15], ["Ti", 5.87, 9.67, -4.1], ["Ti", 7.75, 11.59, -8.39], ["Ti", -0.02, 15.49, -8.21], ["Ti", 9.72, 9.69, -4.08], ["Ti", 3.95, 11.68, 0.08], ["Ti", 5.87, 13.6, -4.2], ["Ti", 7.82, 15.5, -8.42], ["Ti", 7.75, 11.7, 0.08], ["Ti", 9.7, 13.59, -4.17], ["Ti", -0.02, 15.58, -0.12], ["Ti", 2.09, 17.5, -4.23], ["Ti", 1.86, 13.58, 4.1], ["Ti", 3.97, 15.55, 0.02], ["Ti", 5.84, 17.48, -4.25], ["Ti", 7.82, 19.49, -8.45], ["Ti", 7.77, 15.56, 0.06], ["Ti", 9.71, 17.48, -4.24], ["Ti", 11.68, 15.56, -0.03]]}, "run_times": ["relaxations with the learned potential PET-MAD, and not DFT, 4 runs (192 atoms): 20 to 29 s each on 4 vCPUs (Intel Xeon).", "PBEsol relaxation, in VASP, 4 runs (192 atoms): 343 to 1,098 s each on 32 vCPUs (AMD EPYC, Intel Xeon).", "r²SCAN single point with optical matrix elements, in VASP, 6 runs (192 atoms): 886 to 2,329 s each on 32 vCPUs (AMD EPYC, Intel Xeon).", "PBEsol single point with optical matrix elements, in VASP, 6 runs (192 atoms): 822 to 1,428 s each on 32 vCPUs (AMD EPYC).", "LDA single point with optical matrix elements, in VASP, 6 runs (192 atoms): 709 to 3,130 s each on 32 vCPUs (AMD EPYC, Intel Xeon)."]}